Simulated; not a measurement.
{"formula": "Ba10SrCa6", "space_group": "C2/m", "property": "orbital make-up of the electronic states", "method": {"name": "r²SCAN, with Löwdin's projections of the states", "program": "our DFT code", "known_error": "In our tests on 61 crystals, our DFT code and VASP agreed within 0.05 eV on a centre and 1 point on a share nine times in ten, but another choice of orbitals often changes a share by 10 to 60% of itself, and typically moves a centre by 0.1 eV, or by 0.3 for an early metal's d and 0.7 for a metal's p."}, "notes": ["Our DFT code projects the states on free atoms' orbitals, made orthogonal by Löwdin's method, and our own script averages over energy, so counts and shares are approximate.", "A shell's centre is the mean energy of the middle 80% of its filled states, over all its element's atoms, and its marks are the means around their 10% and 90% points. Its count includes its share of the bonds, so a formally empty shell has one too.", "Energies are from the Fermi level, and states are counted down to −17 eV. A shell may have gaps between its marks, so its centre is a mean and needn't be a level. Weight in a distant band can pull a mark far out, and the centre too.", "Densities of states are of both spins, and are converged to about 5%, except beside narrow peaks and in dips. Those at the Fermi level are averaged over about 0.1 eV, so beside a steep edge they take in its tail.", "The rest of the states lies in shells that aren't named, such as most elements' outer s, or in no orbital, as between the atoms. Most metals' empty p shells aren't projected on, so their neighbours' counts and shares take in part of that weight.", "The empty d shells of Ba, Sr and Ca are projected on for the shares, and not for the counts.", "The d shells of Ba, Sr and Ca are wide enough to take in part of the neighbours' states, so their weight at the Fermi level can be too high.", "These states are calculated without spin–orbit coupling, which would split Ba 5p."], "caution": "The crystal's structure or ground state is in some doubt; see the notes after the results.", "structure": {"cell": {"a": 11.521, "b": 20.741, "c": 8.324, "beta": 92.37}, "sites": [["Ba", "4g", 0, 0.3355, 0], ["Ba", "4h", 0, 0.3305, 0.5], ["Ba", "4i", 0.3046, 0, 0.3326], ["Ba", "8j", 0.1518, 0.149, 0.6659], ["Sr", "2a", 0, 0, 0], ["Ca", "4i", 0.3563, 0, 0.8409], ["Ca", "8j", 0.1726, 0.1762, 0.1551]], "relaxed_in": "r²SCAN", "starting_structure": "a calculated one from the Alexandria database"}, "values": {"filled_shells": {"Ba 5p": {"electrons_per_atom": 6.0, "centre_eV": -14.61, "lower_mark_eV": -14.8, "upper_mark_eV": -14.4}}, "states_at_the_fermi_level_per_eV_per_atom": 0.98, "mean_states_per_eV_per_atom_in_ranges_from_the_fermi_level": {"−1.5 to 0 eV": 0.98, "−0.3 to 0 eV": 1.21, "0 to 0.3 eV": 0.97, "0 to 1.5 eV": 1.76}, "shares_at_the_fermi_level_percent": {"Ba 5d": 62, "Ca 3d": 18, "Sr 4d": 4, "the rest": 17}, "states_at_the_fermi_level_per_eV_per_atom_of_its_element": {"Ba 5d": 1.03, "Sr 4d": 0.68, "Ca 3d": 0.49}}, "ground_state": {"method": "r²SCAN", "program": "our DFT code", "energy_above_hull_meV_per_atom": 51, "magnetic_order": "antiferromagnetic"}, "notes_on_the_results": {"notes": ["Within 1.5 eV of the Fermi level the density of states, per eV and atom and averaged over about 0.1 eV, is highest (2.24) at +1.35 eV. Within 1.5 eV of the Fermi level it is lowest (0.64) at −1.30 eV.", "The remaining notes are on the crystal's structure and ground state.", "The crystal's relaxation began in space group P-31m with 17 atoms in the primitive cell, and didn't keep that symmetry.", "DFT often gives a metal weak moments that the real one lacks, so this one's may not be real."]}, "run_times": {"this_property": ["Our DFT code, r²SCAN single point with density of states, with its SCF unconverged, 2 runs (34 atoms, 45 k-points, 192-point k-mesh for the density of states, spin-polarised): 27 to 32 min each on 16 vCPUs (Intel Xeon).", "Our DFT code, r²SCAN single point with density of states, 2 runs (34 atoms, 45 k-points, 192-point k-mesh for the density of states, spin-polarised): 23 to 30 min each on 32 vCPUs (Intel Xeon).", "Together these used 44 vCPU-hours.", "Of these, the runs added for the analysis of the shells (methods run: r²SCAN) used 19 vCPU-hours.", "Of these, the runs added for the analysis of the Fermi level (methods run: r²SCAN) used 25 vCPU-hours.", "A calculation may also rest on runs that weren't added for it."]}}